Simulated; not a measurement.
{"formula": "Zr3Pd3Bi4", "space_group": "I-43d", "property": "effective masses", "method": {"name": "r²SCAN without spin–orbit coupling or phonons, as the bare bands' conductivity masses, averaged over each edge's carriers at 300 K", "program": "The DFT code and BoltzTraP2 26.3.1", "known_error": "In our tests against HSE06 with spin–orbit coupling, r²SCAN's mean masses were 8% off for the electrons of 12 semiconductors and 13% off for the holes of nine, which were mostly too light."}, "notes": ["The distance to the next band is the least at one k-point, among the states within 0.1 eV of the edge.", "Spin–orbit coupling on its heavy atoms can change the masses markedly.", "Spin–orbit coupling splits a degenerate valence top, and in our tests on nine cubic crystals made the holes' density-of-states mass 1.8 times lighter.", "Coordinates of k are in the reciprocal axes of the conventional cell.", "The remaining notes are on the crystal's structure and ground state.", "With spin–orbit coupling a gap in r²SCAN is usually too narrow, so it needn't be nearer the real one than the gap without."], "caution": "The crystal's structure or ground state is in some doubt; see the notes after the results.", "values": {"electron_mass_mₑ": 0.53, "electron_density_of_states_mass_mₑ": 0.89, "effective_density_of_conduction_states_at_300_K_per_cm3": 2.1e+19, "conduction_bottom_at": "Γ", "distance_to_the_next_conduction_band_eV": 0.0, "hole_mass_mₑ": 1.2, "hole_density_of_states_mass_mₑ": 6.7, "effective_density_of_valence_states_at_300_K_per_cm3": 4.4e+20, "valence_top_at": "near k = (0.54, 0, 0)", "distance_to_the_next_valence_band_eV": 0.0}, "structure": {"cell": {"a": 9.62}, "sites": [["Zr", "12a", 0.375, 0, 0.25], ["Pd", "12b", 0.875, 0, 0.25], ["Bi", "16c", 0.0921, 0.0921, 0.0921]], "relaxed_in": "r²SCAN", "starting_structure": "a calculated one from the Alexandria database"}, "ground_state": {"method": "r²SCAN", "program": "dft", "energy_above_hull_meV_per_atom": 85, "magnetic_order": "none"}, "notes_on_the_results": {"notes": ["Two bands meet at the conduction bottom, to within 5 meV.", "Two bands meet at the valence top, to within 5 meV.", "The remaining notes are on the crystal's structure and ground state.", "The ground state's band edges weren't searched for again with spin–orbit coupling, so its gap with that may be too wide.", "Spin–orbit coupling narrows the gap in r²SCAN little, if at all. In our tests on such compounds of Pb, Bi or Po, that gap was typically 20 to 30% narrower than HSE06's, which may itself be too wide."]}, "run_times": {"this_property": ["r²SCAN single point with band energies, 2 runs (20 atoms, 4×4×4 k-mesh): 18 s (bands at 1 k-point) and 24 s (bands at 10 k-points) on 4 vCPUs (AMD EPYC).", "r²SCAN single point with band energies, 5 runs (20 atoms, 4×4×4 k-mesh): from 38 s (bands at 69 k-points) to 3.0 min (bands at 320 k-points) on 16 vCPUs (AMD EPYC), summing to 9.1 min.", "BoltzTraP2, band interpolation and Boltzmann transport (20 atoms, 8 bands, 504 irreducible k-points): 9 s on 4 vCPUs (AMD EPYC).", "Together these used 2.5 vCPU-hours."]}}